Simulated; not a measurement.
{"formula": "CmSeI", "space_group": "Pmmn", "property": "one free layer's structure and bands, and the energy to peel it off the crystal", "method": {"name": "r²SCAN+rVV10, with HSE06 for the gap that is marked so", "program": "dft", "known_error": "Layers with moments or a Hubbard U are all but untested against measurement, and in our tests of r²SCAN+rVV10 on others its exfoliation energies lay within the wide scatter of measurements for three crystals and 35% under the one measurement for a fourth, the gaps of 11 monolayers were on average a fifth narrower than tunnelling spectra give on a substrate (which itself narrows them), and the ionisation energies of three dichalcogenides were within 0.15 eV of the usual values on a substrate, so that with the narrow gaps their affinities came out 0.4 to 0.6 eV too large, while wide-gap BN's ionisation energy was 1.5 eV too small. Those tests were all without HSE06."}, "notes": ["The gap is called direct or indirect in the zone of the layer's magnetic cell.", "Here k is in the reciprocal vectors of the layer's cell.", "The layer's other figures leave out spin–orbit coupling.", "The free layer keeps the order of spins that it has within the crystal, and no other was tried.", "The shortest contact between the crystal's layers is I–I.", "The layer was relaxed with about 14 Å of vacuum between its images, keeping its symmetry, and wasn't tested for distortions or unstable vibrations. Its cell is converged to about 0.3% by its stress, with any steps made between relaxations in fixed cells.", "The space group and the ground state are the bulk crystal's, as are the sizes of the errors in the later notes, though their warnings about the method hold for the layer too.", "The remaining notes are on the crystal's structure and ground state.", "Nearly all the compounds of Cm from which the hull is built are copies of like elements' compounds, so a missing competing phase is likelier than usual.", "The gap in r²SCAN+rVV10 is typically 20 to 30% too narrow, by our tests.", "With spin–orbit coupling a gap in r²SCAN+rVV10 is usually too narrow, so it needn't be nearer the real one than the gap without.", "r²SCAN+rVV10 can choose the wrong magnetic order, or give one to a crystal that really has none."], "caution": "Some of these results are doubtful; see the notes after them.", "values": {"exfoliation_energy_meV_per_Å2": 12.2, "exfoliation_energy_meV_per_atom": 51, "layer_band_gap_eV": 2.48, "layer_gap_is_direct": false, "layer_least_direct_gap_eV": 2.68, "layer_valence_top_at": "Γ", "layer_conduction_bottom_at": "a point near k = (0.38, 0.2)", "layer_band_gap_hse06_eV": 3.25, "layer_band_gap_with_spin_orbit_eV": 2.31, "layer_ionisation_energy_eV": 6.53, "layer_electron_affinity_eV": 4.05, "layer_magnetic_order": "antiferromagnetic", "layer_thickness_between_outermost_nuclei_Å": 6.83, "layer_strain_when_freed_percent": {"least": -0.5, "greatest": -0.4}, "layer_spacing_in_the_crystal_Å": 8.86, "shortest_contact_between_layers_Å": 4.17}, "structure": {"free_layer": {"layer_group_in_its_standard_setting": "pmmn", "cell": {"a": 7.148, "b": 7.148, "gamma": 105.59}, "columns": ["element", "x", "y", "height_Å", "moment_within_its_sphere_μB"], "atoms": [["Cm", 0.25, 0.5, -1.205, -6.74], ["Cm", 0.75, 0.0, -1.205, 6.74], ["Cm", 0.25, 0.0, 1.205, -6.74], ["Cm", 0.75, 0.5, 1.205, 6.74], ["Se", 0.0, 0.75, -0.754, 0.0], ["Se", 0.5, 0.25, -0.754, 0.0], ["Se", 0.0, 0.25, 0.754, 0.0], ["Se", 0.5, 0.75, 0.754, 0.0], ["I", 0.0, 0.25, -3.417, 0.0], ["I", 0.5, 0.75, -3.417, 0.0], ["I", 0.0, 0.75, 3.417, 0.0], ["I", 0.5, 0.25, 3.417, 0.0]], "relaxed_in": "r²SCAN+rVV10"}, "bulk_crystal": {"origin_choice": 2, "cell": {"a": 4.339, "b": 5.724, "c": 8.865}, "sites": [["Cm", "2a", 0.25, 0.25, 0.1324], ["Se", "2b", 0.25, 0.75, 0.0876], ["I", "2b", 0.25, 0.75, 0.6198]], "relaxed_in": "r²SCAN+rVV10", "starting_structure": "a guess, made by putting other elements into another crystal's structure, with its cell estimated from like compounds, by learned potentials and a fit to DFT's volumes"}}, "ground_state": {"method": "r²SCAN+rVV10", "program": "dft", "energy_above_hull_meV_per_atom": 26, "magnetic_order": "antiferromagnetic"}, "notes_on_the_results": {"notes": ["Where the edges lie is less sure than the gap, since other valleys may come close.", "In HSE06, by the DFT code, at the same positions and without spin–orbit coupling, the layer's gap is 3.25 eV. The crystal's gap in HSE06 is 3.08 eV.", "In the DFT code's r²SCAN+rVV10, the layer's gap is 2.31 eV with spin–orbit coupling and 2.48 eV without. The run with the coupling was started with the spins along the layer's normal.", "The cell given is the layer's magnetic one, with 2 times the area of its chemical cell.", "The layer keeps about the crystal's gap, which suggests that its f electrons fill the same orbitals. If they don't, the exfoliation energy may be far off."]}, "run_times": {"this_property": ["r²SCAN+rVV10 single point, 5 runs (12 atoms, spin-polarised): from 45 s (48 k-points) to 2.1 min (16 k-points, cell with vacuum) on 16 vCPUs (Intel Xeon), summing to 6.5 min.", "r²SCAN+rVV10 relaxation in a fixed cell, 5 runs (12 atoms, 16 k-points, spin-polarised, cell with vacuum): from 1.9 min to 3.9 min (both of those: 4 steps) on 16 vCPUs (Intel Xeon), summing to 13 min.", "r²SCAN+rVV10 single point with band energies, 5 runs (12 atoms, spin-polarised, cell with vacuum): from 55 s (9 k-points, bands at 15 k-points) to 3.9 min (16 k-points, bands at 63 k-points) on 16 vCPUs, summing to 8.9 min.", "HSE06 single point with band energies (12 atoms, 9 k-points, bands at 5 k-points, spin-polarised, cell with vacuum): 11 min on 32 vCPUs (Intel Xeon).", "HSE06 single point with band energies (12 atoms, 20 k-points, bands at 3 k-points, spin-polarised): 6.5 min on 16 vCPUs (Intel Xeon).", "r²SCAN+rVV10+SOC single point with band energies, 2 runs (12 atoms, 9 k-points, cell with vacuum): 7.6 min (bands at 15 k-points) and 16 min (with a search for the band edges over many further k-points) on 16 vCPUs (Intel Xeon).", "Together these used 21 vCPU-hours."]}}